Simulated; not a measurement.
{"formula": "Au13Si2", "space_group": "P-1", "property": "Mössbauer parameters", "of": {"nucleus": "197Au"}, "method": {"name": "r²SCAN", "program": "dft", "known_error": "Those of linear gold(I) were 11 to 38% too small, and those of square-planar gold(III) up to 1.9 mm/s off, most of all where the measured one is near zero."}, "notes": ["Spin–orbit coupling is left out, which can move the gradients at and beside Au. In our tests it moved some heavy elements' by next to nothing, and Bi's in Bi₂Se₃ by over half.", "Where the asymmetry is near 1, the signs and Vzz's axis say little."], "structure": {"cell": {"a": 5.129, "b": 6.487, "c": 8.521, "alpha": 76.5, "beta": 85.61, "gamma": 80}, "sites": [["Au", "1a", 0, 0, 0], ["Au", "2i", 0.0275, 0.596, 0.2699], ["Au", "2i", 0.2425, 0.5926, 0.9456], ["Au", "2i", 0.2599, 0.1009, 0.5682], ["Au", "2i", 0.2559, 0.2022, 0.1952], ["Au", "2i", 0.4221, 0.6067, 0.6276], ["Au", "2i", 0.4832, 0.1918, 0.862], ["Si", "2i", 0.2219, 0.849, 0.3863]], "relaxed_in": "r²SCAN", "starting_structure": "a calculated one from the Alexandria database"}, "values": {"sites": {"Au1": {"isomer_shift_mm_per_s": null, "quadrupole_splitting_mm_per_s": 1.34, "Vzz_1e21_V_per_m2": 12.5, "asymmetry": 0.26, "Vzz_axis": "at 76° to its shortest bond (to Au)"}, "Au2": {"isomer_shift_mm_per_s": null, "quadrupole_splitting_mm_per_s": 1.38, "Vzz_1e21_V_per_m2": 11.5, "asymmetry": 0.93, "Vzz_axis": "at 86° to its shortest bond (to Si)"}, "Au3": {"isomer_shift_mm_per_s": null, "quadrupole_splitting_mm_per_s": 0.78, "Vzz_1e21_V_per_m2": 7.32, "asymmetry": 0.26, "Vzz_axis": "at 63° to its shortest bond (to Au)"}, "Au4": {"isomer_shift_mm_per_s": null, "quadrupole_splitting_mm_per_s": -1.62, "Vzz_1e21_V_per_m2": -14.6, "asymmetry": 0.53, "Vzz_axis": "at 31° to its shortest bond (to Si)"}, "Au5": {"isomer_shift_mm_per_s": null, "quadrupole_splitting_mm_per_s": 1.48, "Vzz_1e21_V_per_m2": 12.2, "asymmetry": 0.95, "Vzz_axis": "at 49° to its shortest bond (to Si)"}, "Au6": {"isomer_shift_mm_per_s": null, "quadrupole_splitting_mm_per_s": -1.19, "Vzz_1e21_V_per_m2": -10.6, "asymmetry": 0.58, "Vzz_axis": "at 47° to its shortest bond (to Si)"}, "Au7": {"isomer_shift_mm_per_s": null, "quadrupole_splitting_mm_per_s": -0.92, "Vzz_1e21_V_per_m2": -8.53, "asymmetry": 0.37, "Vzz_axis": "towards a neighbouring Au"}}}, "ground_state": {"method": "r²SCAN", "program": "dft", "energy_above_hull_meV_per_atom": 62, "magnetic_order": "none"}, "notes_on_the_results": {"notes": ["The parameters are for atoms at rest. Velocities are for the γ ray of 77.3 keV. The splitting has the sign of eQVzz, for the ground level's tabulated quadrupole moment Q of +547 mb (Stone, IAEA, INDC(NDS)-0833, 2021). A site's number counts its element's sites in the structure's order.", "At Au1 the isomer shift comes out as −0.69 mm/s.", "At Au2 the isomer shift comes out as +0.65 mm/s.", "At Au3 the isomer shift comes out as −0.23 mm/s.", "At Au4 the isomer shift comes out as +1.84 mm/s.", "At Au5 the isomer shift comes out as +0.76 mm/s.", "At Au6 the isomer shift comes out as +1.34 mm/s.", "At Au7 the isomer shift comes out as −0.17 mm/s.", "By Löwdin's projections in the DFT code, Au1's d orbitals hold 9.80 electrons, and dxy + dx²−y² − (dxz + dyz)/2 − dz² is −0.04, with z along the axis of Vzz; Au4's d orbitals hold 9.65 electrons, and dxy + dx²−y² − (dxz + dyz)/2 − dz² is +0.07, with z along the axis of Vzz; Au5's d orbitals hold 9.72 electrons, and dxy + dx²−y² − (dxz + dyz)/2 − dz² is −0.02, with z along the axis of Vzz. These counts move charge from anions to cations, so they compare only between sites with like neighbours, and to about 0.03 electron. A positive imbalance makes Vzz more positive, but uneven p orbitals, which aren't counted, often outweigh it.", "The isomer shift is against a source in Pt, from the density at the nucleus by a straight line that is fitted to the measured shifts of 12 sites. It misses those by nearly a fifth of their range, so the shift isn't given as a value."]}, "run_times": {"this_property": ["r²SCAN single point with electric field gradients (15 atoms, 780 k-points): 3.0 min on 16 vCPUs (Intel Xeon).", "r²SCAN single point with electric field gradients on a coarser k-mesh as a check (15 atoms, 350 k-points): 3.8 min on 16 vCPUs (Intel Xeon).", "r²SCAN single point (15 atoms, 360 k-points): 51 s on 16 vCPUs (Intel Xeon).", "Together these used 2.0 vCPU-hours."]}}